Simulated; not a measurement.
{"formula": "NaW2O2Cl6", "space_group": "Imm2", "property": "plasma frequency and Fermi velocity", "method": {"name": "r²SCAN+U+rVV10 (U = 3 eV on W)", "program": "The DFT code and BoltzTraP2 26.3.1", "known_error": "In our tests on 28 metals, its plasma frequencies missed the measured ones by 13% in the median and were mostly too high, most of all in the magnets Fe and FeSn, at 1.7 and 2.6 times the measured."}, "notes": ["BoltzTraP2 interpolated the bands from 614 irreducible k-points. The sums over the Fermi surface are at 300 K, without spin–orbit coupling. The plasma frequency is Drude's, unscreened. All electrons are taken to have one mean free path λ, which isn't calculated. Correlations that make electrons heavier are left out.", "These figures depend on the U, and this method can leave a real Mott insulator metallic.", "These are the figures of the magnetic order that is given, and can change much with that order.", "The remaining notes are on the crystal's structure and ground state.", "The magnetic orders were compared without spin–orbit coupling, which is strong on W, and can change which is lowest.", "r²SCAN+U+rVV10 can choose the wrong magnetic order, or give one to a crystal that really has none.", "A U can give moments to a compound with one d electron that really has none, as it does the metal SrVO₃, and VO₂, whose ions really pair.", "With a U, an order of the d orbitals can distort a crystal far more than it really does."], "caution": "Some of these results are doubtful; see the notes after them.", "structure": {"cell": {"a": 3.762, "b": 11.815, "c": 10.472}, "sites": [["Na", "2a", 0, 0, 0], ["W", "2b", 0, 0.5, 0.1656], ["W", "2b", 0, 0.5, 0.8192], ["O", "2a", 0, 0, 0.3235], ["O", "2a", 0, 0, 0.6517], ["Cl", "4d", 0, 0.3555, 0.9915], ["Cl", "4d", 0, 0.3607, 0.6558], ["Cl", "4d", 0, 0.3625, 0.3279]], "relaxed_in": "r²SCAN+U+rVV10 (U = 3 eV on W)", "starting_structure": "a calculated one, made by putting other elements into a structure from the Materials Project or the Crystallography Open Database and relaxing it with the learned potential PET-OMat"}, "values": {"plasma_frequency_eV": 2.07, "rms_fermi_velocity_1e5_m_per_s": 6.9, "resistivity_times_mean_free_path_1e-16_ohm_m2": 79.8, "lowest_plasma_frequency_eV": 0.03, "highest_plasma_frequency_eV": 3.59, "resistivity_times_mean_free_path_along_best_axis_1e-16_ohm_m2": 26.6, "resistivity_times_mean_free_path_along_worst_axis_1e-16_ohm_m2": null, "spin_polarisation_of_current_percent": 20}, "ground_state": {"method": "r²SCAN+U+rVV10", "program": "dft", "energy_above_hull_meV_per_atom": 17, "magnetic_order": "ferrimagnetic", "kind_of_order_is_decided_in_this_method": false}, "notes_on_the_results": {"notes": ["The plasma frequency is 3.59 eV along a, 0.03 along b and 0.03 along c, with a root mean square of 2.07.", "The resistivity times λ is over 100000 × 10⁻¹⁶ Ω m² across the main axis and 26.6 along it, with a harmonic mean of 79.8. A product of over 999 isn't given as a value, since it is only rough, and the k-mesh's noise can make it far too low.", "The mean plasma frequency is 1.61 eV for the majority spin and 1.31 eV for the minority spin, which add in squares. In these sums the two spins have 0.05 and 0.02 states per eV and atom, with root-mean-square velocities of 6.26 and 8.39 × 10⁵ m/s. With one relaxation time, the current's spin polarisation is 20%, in favour of the majority spin.", "A plasma frequency under 0.2 eV may be mostly the k-mesh's noise.", "Its free electrons move almost only along one direction. Such a metal often opens a gap by a Peierls distortion, which needs a larger cell or less symmetry than the relaxation allows.", "The remaining notes are on the crystal's structure and ground state.", "The crystal's relaxation began in space group C2/m with 11 atoms in the primitive cell, and didn't keep that symmetry.", "The ground state's Fermi level lies about 1.0 eV above a gap of about 0.4 eV, with 1 electron between them for every 11 atoms.", "A U works against bonds between atoms of Mo or W, and favours moments in their place. In this crystal, atoms of Mo or W have moments, and their polyhedra share edges or faces. Not all such neighbours really bond. But if these do, their moments, their couplings and the gap may be false, and a form with shorter bonds may be more stable. An oxide may also seem much more stable than it is: of 36 with such moments, the U lowered the energy above the hull in 28, and by over 100 meV per atom in 11.", "The crystal comes out as a metal with its U, which suits insulators: a U favours moments, and an order of charges or orbitals that would open a gap can be missed."]}, "run_times": {"this_property": ["r²SCAN+U+rVV10 single point with band energies, 5 runs (11 atoms, 375 k-points, spin-polarised): from 38 s (bands at 85 k-points) to 92 s (bands at 614 k-points) on 16 vCPUs (Intel Xeon), summing to 5.6 min.", "BoltzTraP2, band interpolation and Boltzmann transport, 3 runs (11 atoms, 4 bands): from 3 s (85 irreducible k-points) to 3 s (614 irreducible k-points) on 4 vCPUs (Intel Xeon), summing to 9 s.", "Together these used 90 vCPU-minutes."]}}